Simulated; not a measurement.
{"formula": "La3RhPd2In2Sn", "space_group": "Amm2", "property": "relaxed structure and formation energy", "method": {"name": "r²SCAN", "program": "dft", "known_error": "On alloys and other crystals with few anions or none in our tests, it missed measured formation enthalpies by 0.05 eV per atom and volumes by 1.5% on average. Its competing phases and elements may have used any of our builds. Put on one zero, their energies agreed within 0.13 meV per atom in nine of ten, but about one magnetic run in fifty ended in another state."}, "notes": ["A learned potential took the relaxation's first steps, and DFT finished it. No distortion of lower symmetry was looked for, except any that an order of spins or orbitals brings, so the crystal may be unstable against one.", "The values with spin–orbit coupling rest on a further run, with no atom moved. All the others leave it out.", "The hull is built from a list of measured and predicted phases of these elements, in the same method. Most of those were relaxed by a learned potential and then loosely by DFT, which in a few left the potential's cell as it was.", "In our tests the cohesive energies of 22 transition metals missed by 0.4 eV per atom on average, and a compound carries its elements' errors in proportion.", "The states at the Fermi level are averaged over about 0.1 eV.", "A label such as La1 counts that element's sites, in the structure's order.", "Our list of phases has no other structure of this formula, so none was compared.", "r²SCAN puts grey tin, the reference for Sn, about 0.1 eV per atom too far below white tin, the metal (against the real difference in Mehl et al., arXiv:2010.07168). So a metal's formation energy can be about 0.1 eV too high for each Sn atom, as our fit to measured intermetallics also finds, with a wide scatter. That changes its energy above the hull only where elemental Sn is a competing phase."], "structure": {"cell": {"a": 4.319, "b": 13.123, "c": 7.57}, "sites": [["La", "2a", 0, 0, 0], ["La", "4d", 0, 0.2039, 0.3827], ["Rh", "2a", 0, 0, 0.5811], ["Pd", "4e", 0.5, 0.1658, 0.0906], ["In", "4e", 0.5, 0.1196, 0.7096], ["Sn", "2b", 0.5, 0, 0.3489]], "relaxed_in": "r²SCAN", "before_relaxation": {"source": "a calculated one from the Open Quantum Materials Database", "space_group": "Amm2", "cell": {"a": 4.254, "b": 13.286, "c": 7.647}, "sites": [["La", "2a", 0, 0, 0], ["La", "4d", 0, 0.203, 0.3833], ["Rh", "2a", 0, 0, 0.5814], ["Pd", "4e", 0.5, 0.1654, 0.0912], ["In", "4e", 0.5, 0.122, 0.7125], ["Sn", "2b", 0.5, 0, 0.3478]]}}, "values": {"formation_energy_eV_per_atom": -0.9, "energy_above_hull_meV_per_atom": 8, "cohesive_energy_eV_per_atom": 4.62, "band_gap_eV": 0.0, "states_at_fermi_level_per_eV_per_atom": 0.7, "unenhanced_sommerfeld_coefficient_mJ_per_K2_per_mol_of_atoms": 1.64, "density_g_per_cm3": 8.37, "volume_Å3_per_atom": 23.84, "magnetic_order": "none", "formation_energy_with_spin_orbit_eV_per_atom": -0.901, "band_gap_with_spin_orbit_eV": 0.0, "states_at_fermi_level_with_spin_orbit_per_eV_per_atom": 0.69, "dimensions_of_bonding": 3, "is_polar": true, "nearest_neighbours_Å": {"Rh–Sn": 2.78, "Rh–In": 2.84, "Pd–Sn": 2.93, "La–Rh": 3.07, "La–Pd": 3.13}, "neighbours": {"La1": "4 Pd at 3.14 Å, 1 Rh at 3.17 Å, 2 Sn at 3.41 Å, 4 In at 3.46 Å and 4 La (2 at 3.94 and 2 at 3.99 Å)", "La2": "1 Rh at 3.07 Å, 4 Pd (2 at 3.13 and 2 at 3.17 Å), 4 In (2 at 3.43 and 2 at 3.47 Å), 2 Sn at 3.45 Å and 4 La (1 at 3.94, 2 at 3.97 and 1 at 3.99 Å)", "Rh": "2 Sn at 2.78 Å, 4 In at 2.84 Å and 3 La (2 at 3.07 and 1 at 3.17 Å)", "Pd": "1 Sn at 2.93 Å, 2 In at 2.95 and 2.96 Å and 6 La (2 at 3.13, 2 at 3.14 and 2 at 3.17 Å)", "In": "2 Rh at 2.84 Å, 2 Pd at 2.95 and 2.96 Å, 1 In at 3.14 Å, 1 Sn at 3.15 Å and 6 La (2 at 3.43, 2 at 3.46 and 2 at 3.47 Å)", "Sn": "2 Rh at 2.78 Å, 2 Pd at 2.93 Å, 2 In at 3.15 Å and 6 La (2 at 3.41 and 4 at 3.45 Å)"}, "lowest_mixture_of_other_formulas": [{"formula": "LaPdIn", "space_group": "P-62m", "share_of_atoms": 0.444, "formation_energy_eV_per_atom": -0.886, "structure_is_from": "OQMD"}, {"formula": "La3RhPd2Sn3", "space_group": "P-62m", "share_of_atoms": 0.333, "formation_energy_eV_per_atom": -0.993, "structure_is_from": "OQMD"}, {"formula": "LaRhIn", "space_group": "Pnma", "share_of_atoms": 0.222, "formation_energy_eV_per_atom": -0.824, "structure_is_by_analogy": true}], "energy_above_that_mixture_meV_per_atom": 8}, "notes_on_the_results": {"notes": ["The formation energy is relative to double hcp La, fcc Rh, fcc Pd (ferromagnetic in r²SCAN, unlike the real metal; the moments lower that metal by about 10 meV per Pd atom), tetragonal In and grey Sn.", "No lower state came from starting with parallel spins."]}, "run_times": {"relaxation_and_ground_state": ["The learned potential PET-MAD, first guess at the structure, which DFT may not use (9 atoms): 12 s on 4 vCPUs (AMD EPYC).", "r²SCAN single point, 5 runs (9 atoms): from 16 s (144 k-points, light settings) to 40 s (420 k-points) on 4 vCPUs (AMD EPYC), summing to 2.3 min.", "r²SCAN relaxation (9 atoms, 180 k-points, 6 steps): 19 s on 16 vCPUs (AMD EPYC).", "r²SCAN single point with band energies (9 atoms, 224 k-points, bands at 177 k-points): 25 s on 16 vCPUs (AMD EPYC).", "r²SCAN single point with density of states (9 atoms, 96 k-points, 768-point k-mesh for the density of states): 15 s on 16 vCPUs (AMD EPYC).", "r²SCAN+SOC single point with density of states (9 atoms, 96 k-points, 768-point k-mesh for the density of states): 49 s on 16 vCPUs (AMD EPYC).", "Together these used 39 vCPU-minutes."]}}